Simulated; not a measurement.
{"formula": "ZrMo2O8", "space_group": "P-3m1", "property": "vacancy", "of": {"defect": "Zr vacancy", "charge": 0}, "method": {"name": "r²SCAN+rVV10 supercell, relaxed in a fixed cell", "program": "dft", "known_error": "In 25 pure metals the vacancy's energy was 0.3 eV from the measured one on average and up to 1.1 eV off, and five vacancies other than O's in compounds with a gap were 0.2 to 1.1 eV too low; no alloy or metallic compound was checked, and of magnetic compounds only two oxides, whose O vacancies were 0.3 and 0.9 eV too high."}, "notes": ["It is in a supercell of 66 atoms that repeats every 10.3 Å.", "In the compound the chemical potential of Zr is at most its element's, and wherever it is lower, the vacancy costs less by as much.", "Only the neutral defect was calculated, though in a crystal with a gap a charged one may cost less.", "The remaining notes are on the crystal's structure and ground state.", "In a wide-gap oxide of Ti, V, Nb, Ta, Mo or W, the gap in r²SCAN+rVV10 is typically 0 to 15% below the measured edge of absorption, by our tests."], "caution": "Some of these results are doubtful; see the notes after them.", "values": {"formation_energy_with_its_atom_put_in_its_element_eV": 14.23, "the_same_with_no_atom_moved_eV": 20.14, "element_as": "ω-Zr (space group P6/mmm, lower in r²SCAN+rVV10 than its usual form)", "change_of_net_moment_muB": 2.0}, "structure": {"cell": {"a": 5.922, "c": 5.526}, "sites": [["Zr", "1a", 0, 0, 0], ["Mo", "2d", "1/3", "2/3", 0.3111], ["O", "2d", "1/3", "2/3", 0.6188], ["O", "6i", 0.1677, 0.8323, 0.2109]], "relaxed_in": "r²SCAN+rVV10", "starting_structure": "a calculated one from the Materials Project"}, "ground_state": {"method": "r²SCAN+rVV10", "program": "dft", "energy_above_hull_meV_per_atom": 33, "magnetic_order": "none"}, "notes_on_the_results": {"notes": ["Those differ slightly, which adds to the error of any difference between the runs, and can by itself fail a check.", "Relaxing moves the nearest atoms: 6 O by between 0.49 Å inwards and 0.84 Å outwards. That counts only the distance from the site, and the whole move is up to 2.26 Å. The distances that shorten by 0.4 Å or more, to under 3.6 Å, are 1 Mo–O from 4.13 to 1.79 Å, 1 Mo–O from 4.13 to 1.93 Å, 1 O–O from 2.98 to 1.20 Å, 1 Mo–O from 4.13 to 2.16 Å, 1 Mo–Mo from 4.01 to 3.38 Å, 1 Mo–O from 3.83 to 2.43 Å and 57 more, which may include new bonds. Further out, 4 Mo and 11 O move by 0.6 to 2.3 Å.", "The crystal's gap in r²SCAN+rVV10 is 3.61 eV, and the vacancy leaves 2.0 electrons in it, about 0.7 eV above the valence band. Its empty levels lie down to about 0.3 eV under the conduction band, and further filled levels lie up to about 0.3 eV above the valence band.", "The vacancy is set against the supercell relaxed without it, which lies 0.17 eV under the undistorted crystal. A learned potential (PET-OMat) gave DFT its first guess. It also pushed the atoms around this vacancy to look for other minima, and the lowest that it reached in that way led DFT to the form that counts. Such a search can miss a still lower one. Five further starting structures for DFT had a new bond or two between the vacancy's anions, or one anion moved into the empty site. Those gave no clearly lower form. Also relaxed: the same site from a starting structure with bonded anions, 1.03 eV higher (its largest move is O's 1.42 Å, its shortest new contact is O–O at 1.20 Å and its highest filled level lies about 1.1 eV above the valence band); the same site from a starting structure with an anion in the empty site, 1.09 eV higher (its largest move is O's 2.33 Å, its shortest new contact is O–O at 1.42 Å and its highest filled level lies about 0.7 eV above the valence band); the same site from a starting structure with bonded anions, 1.13 eV higher (its largest move is O's 2.04 Å, its shortest new contact is O–O at 1.45 Å and its highest filled level lies about 1.2 eV above the valence band); the same site from a starting structure with bonded anions, 2.65 eV higher; the same site from the undistorted crystal, 5.82 eV higher.", "The remaining notes are on the crystal's structure and ground state.", "The crystal lies 33 meV per atom above another structure of this formula, a measured one (COD 1540280) in space group C2/c."]}, "run_times": {"this_property": ["The learned potential PET-OMat, relaxations of a supercell with a vacancy (65 atoms, 1 defect position): 4.5 min on 16 vCPUs (AMD EPYC).", "r²SCAN+rVV10 relaxation in a fixed cell, 11 runs (2×2×2 k-mesh): from 17 s (65 atoms, 7 steps) to 1.9 min (66 atoms, 23 steps) on 16 vCPUs (AMD EPYC), summing to 12 min.", "r²SCAN+rVV10 single point, 18 runs: from 16 s (65 atoms, 2×2×2 k-mesh, spin-polarised) to 78 s (65 atoms, 3×3×3 k-mesh, spin-polarised) on 16 vCPUs (AMD EPYC), summing to 10 min.", "r²SCAN+rVV10 single point, 2 runs (11 atoms): 6 s (48 k-points) and 8 s (162 k-points) on 4 vCPUs (AMD EPYC).", "r²SCAN+rVV10 single point, 3 runs (65 atoms, 2×2×2 k-mesh, spin-polarised): 2.2 to 2.7 min each on 16 vCPUs (AMD EPYC), summing to 7.3 min.", "Together these used 9.1 vCPU-hours.", "Its runs, timed or not, include those on the perfect crystal, but not any shared ones behind its element's energy."]}}